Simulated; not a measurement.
{"formula": "Mo2GaC", "space_group": "P6_3/mmc", "property": "surface energy and work function", "of": {"face": "(0 0 0 1)", "terminations": ["Ga, with Mo at 2.11 Å beneath it as cut", "Mo, with C at 1.16 Å beneath it as cut"]}, "method": {"name": "r²SCAN on a slab", "program": "dft", "known_error": "In our r²SCAN tests, work functions were 0.2 eV too low on average and up to 0.7 (37 faces of 16 crystals), and five elements' mean surface energies within 21% of measurement; compounds' are untested."}, "notes": ["The surface stress is rough: in our test on one face of a metal, it went from 0.8 to 1.9 N/m with the mesh and the thickness.", "The cut breaks 37.1 Mo–Ga (2.75 Å) bonds per nm², for the two new faces together.", "The slab's two sides differ, so its energy and stress are their means, and any pair of numbers is in the order of the terminations.", "The slab is bare and stoichiometric. A learned potential (PET-OMat) chose its cut and starting positions, from which r²SCAN relaxed it, with its middle held. A reconstruction may have been missed, and no other thickness was tried."], "structure": {"cell": {"a": 3.056, "c": 13.089}, "sites": [["Mo", "4f", "1/3", "2/3", 0.5889], ["Ga", "2c", "1/3", "2/3", 0.25], ["C", "2a", 0, 0, 0]], "relaxed_in": "r²SCAN", "starting_structure": "a calculated one from the Materials Project", "slab": {"atoms": 8, "thickness_A": 13.1, "surface_cell": {"a": 3.06, "b": 3.06, "gamma": 120.0}}}, "values": {"mean_surface_energy_J_per_m2": 2.37, "work_function_eV": [4.61, 4.65], "mean_tensile_surface_stress_averaged_over_directions_N_per_m": 2.1, "outer_atoms_move_out_from_slab_middle_A": [{"Ga": 0.03}, {"Mo": -0.06}]}, "ground_state": {"method": "r²SCAN", "program": "dft", "energy_above_hull_meV_per_atom": 46, "magnetic_order": "none"}, "run_times": {"this_property": ["The learned potential PET-OMat, first guess at the structure, which DFT may not use (8 atoms): 12 s on 4 vCPUs (AMD EPYC).", "The learned potential PET-OMat, screening and relaxations of candidate slabs, 3 runs (at most 112 atoms): from 17 s (1 face) to 2.9 min (13 faces) on 16 vCPUs (Intel Xeon), summing to 4.0 min.", "r²SCAN relaxation in a fixed cell, 2 runs (32 atoms, 36 k-points, cell with vacuum, 5 steps): 3.5 to 5.2 min each on 16 vCPUs.", "r²SCAN relaxation in a fixed cell (8 atoms, 144 k-points, cell with vacuum, 4 steps): 19 s on 4 vCPUs (AMD EPYC).", "r²SCAN single point, 2 runs (32 atoms, 90 k-points, cell with vacuum): 48 to 93 s each on 16 vCPUs (AMD EPYC).", "r²SCAN single point, 4 runs (8 atoms): from 15 s (1,620 k-points) to 3.1 min (2,250 k-points) on 4 vCPUs (AMD EPYC), summing to 5.0 min.", "Together these used 4.4 vCPU-hours.", "These runs were for 3 cuts of its faces together."]}}